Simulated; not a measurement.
{"property": "binding energies and charge levels of a defect pair", "host": "4H-SiC", "formula": "SiC", "space_group": "P6_3mc", "defect": "C on a site of Si next to Mg on a site of Si", "symbol": "C_Si–Mg_Si", "method": "The defects' values and the gaps are calculated by DFT, and not measured. The main ones are the hybrid HSE06's, with r²SCAN's beside them where those were obtained. The program is the DFT code, a plane-wave PAW code, at 420 eV, with one mean-value k-point in each supercell. In every functional the cell is held at r²SCAN's lattice, and the host's sites and the distances between them are r²SCAN's. At each charge r²SCAN relaxed many starts in the small cell (sites, bonds made or broken, spins and random moves), and the best of those in the main cell. HSE06 then relaxed the best few at the charges that might be stable, with further starts where a carrier might settle on one atom. In the main cell the lowest states' energies add r²SCAN's change from that k-point to a 2×2×2 mesh. Charged cells have Kumagai and Oba's correction (Phys. Rev. B 89, 195205), by our own code, with the static permittivity. Band edges are the perfect crystal's in the same functional, a hybrid's from a coarse mesh plus r²SCAN's change to a fine one, and they aren't shifted to the measured gap. As a check of the size, r²SCAN's lowest structures were relaxed again in the large cell. There is no spin–orbit coupling, dispersion term or vibrational energy. Each run's spin is collinear and fixed. Open shells with no net spin were tried only on dangling bonds in a covalent crystal, or where some moments had turned over by themselves. Holes on separate anions were mostly tried only with parallel spins, so their net spin is undecided.", "known_error": "Against 60 measured levels of pairs, most of them in Si and none a deep one in an oxide, this method's HSE06 missed by 0.09 eV on average and by at most 0.42, so close levels or spins may be in the wrong order, and 14 of the 60 came out metastable or at or beyond a band's edge. Against 18 measured binding energies HSE06 missed by 0.21 eV on average and by at most 0.74, nearly always binding too strongly. Other functionals' values weren't checked against measurements. Levels in wide-gap oxides and nitrides are probably less sure, since they move with the share of exact exchange. The large cell moved about 95% of r²SCAN's levels and bindings by 0.09 eV or less, though it tends to move a layered host's further. Searching 61 defects again, with three times the random moves, found a lower state in HSE06 for 5 of them, by 0.2 to 0.5 eV, and at 7 of 183 stable charges.", "definitions": "The two parts are nearest neighbours of their kinds of site, and an interstitial lies beside its partner or on an atom beside it. A binding energy is the separate parts' energy less the pair's, so it's positive where they attract. At a fixed charge the parts share it in the cheapest way that their counted states allow, which may leave a hole (h⁺) or an electron (e⁻) to the crystal. At a given Fermi level each has its own stable charge, and electrons come and go at that level. A neutral defect is the lowest of its neutral state and its charged ones with their carriers given to the crystal, at the band's edge or self-trapped. Each charge has the lowest sites, shape and spin that were found for it, so a level may join states on unlike sites. Levels are thermodynamic. Stable charges, structures and unlabelled values are HSE06's. A level at or just beyond an edge is of a localised state, and may lie inside the real gap, above all where HSE06's is too narrow. Another functional's values are for the same charges, from its own valence band, and may lie outside its own gap. They're left out where no such state was obtained in it, or its lowest isn't counted. A state isn't counted if a carrier has over 30% of its weight spread on the far half of the atoms, so shallow, hydrogen-like levels are missing, and such a donor or acceptor shows as charged across the gap. Nor is one in which the host breaks down at an extreme charge, by joining its anions with more holes than the parts bring or by further atoms leaving their sites, though most that have a milder charge's shape do count, as do most pairs with v_O at +2. Such states weren't searched in full. A state's energy is its cell's less the perfect cell's, with its electrons exchanged at the valence band's top and no reservoir for its atoms. Its nearest atoms are in Å from its middle. An atom's moment is the spin in its share of the cell, which can be a neighbour's dangling bond's. A small v is a vacancy.", "notes_with_values_in_HSE06_unless_they_name_another_method": ["Some of these results are doubtful; see the notes after them."], "band_gap_eV": {"HSE06": 3.14, "r2SCAN": 2.6}, "binding_energies": {"at_fixed_charge": [{"reaction": "C_Si(0) + Mg_Si(+1) → C_Si–Mg_Si(+1)", "binding_eV": {"HSE06": 0.46, "r2SCAN": 0.48, "r2SCAN_in_the_large_cell": 0.47}}, {"reaction": "C_Si(0) + Mg_Si(0) → C_Si–Mg_Si(0)", "binding_eV": {"HSE06": 0.46, "r2SCAN": 0.47, "r2SCAN_in_the_large_cell": 0.46}}, {"reaction": "C_Si(0) + Mg_Si(-1) → C_Si–Mg_Si(-1)", "binding_eV": {"HSE06": 0.45, "r2SCAN": 0.42, "r2SCAN_in_the_large_cell": 0.44}}, {"reaction": "C_Si(0) + Mg_Si(-2) → C_Si–Mg_Si(-2)", "binding_eV": {"HSE06": 0.07, "r2SCAN": 0.06, "r2SCAN_in_the_large_cell": 0.0}}], "by_fermi_level_in_HSE06": [{"fermi_level": "the valence band's top", "reaction": "C_Si(0) + Mg_Si(+1) → C_Si–Mg_Si(+1)", "binding_eV": {"HSE06": 0.46}}, {"fermi_level": "mid-gap", "reaction": "C_Si(0) + Mg_Si(-2) → C_Si–Mg_Si(-2)", "binding_eV": {"HSE06": 0.07}}, {"fermi_level": "the conduction band's bottom", "reaction": "C_Si(0) + Mg_Si(-2) → C_Si–Mg_Si(-2)", "binding_eV": {"HSE06": 0.07}}], "between_neutral_defects_in_HSE06": {"binding_eV": {"HSE06": 0.46}, "with_their_carriers_in_the_crystal": []}}, "stable_charges_in_HSE06": [1, 0, -1, -2], "charge_transition_levels": [{"transition": "(+1/0)", "above_valence_band_eV": {"HSE06": 0.32, "r2SCAN": 0.03, "r2SCAN_in_the_large_cell": 0.08}, "below_conduction_band_in_HSE06_eV": 2.82}, {"transition": "(0/-1)", "above_valence_band_eV": {"HSE06": 0.7, "r2SCAN": 0.49, "r2SCAN_in_the_large_cell": 0.46}, "below_conduction_band_in_HSE06_eV": 2.44}, {"transition": "(-1/-2)", "above_valence_band_eV": {"HSE06": 1.52, "r2SCAN": 1.23, "r2SCAN_in_the_large_cell": 1.29}, "below_conduction_band_in_HSE06_eV": 1.62}], "parts_alone": {"C_Si": {"stable_charges_in_HSE06": [0], "charge_transition_levels": []}, "Mg_Si": {"stable_charges_in_HSE06": [1, 0, -1, -2], "charge_transition_levels": [{"transition": "(+1/0)", "above_valence_band_eV": {"HSE06": 0.32, "r2SCAN": 0.02, "r2SCAN_in_the_large_cell": 0.07}, "below_conduction_band_in_HSE06_eV": 2.82}, {"transition": "(0/-1)", "above_valence_band_eV": {"HSE06": 0.69, "r2SCAN": 0.43, "r2SCAN_in_the_large_cell": 0.44}, "below_conduction_band_in_HSE06_eV": 2.45}, {"transition": "(-1/-2)", "above_valence_band_eV": {"HSE06": 1.15, "r2SCAN": 0.88, "r2SCAN_in_the_large_cell": 0.84}, "below_conduction_band_in_HSE06_eV": 1.99}]}}, "states": [{"method": "HSE06, with r²SCAN's change to the finer mesh in its energy", "charge": 2, "stable_for_fermi_levels_eV": null, "net_spin_μB": 2, "structure": "One Mg lies on a 4-fold site of Si, with 4 C at 2.13 to 2.20 Å. One C lies 0.55 Å from a 4-fold site of Si, with 3 C at 1.43 to 1.55 Å. Those two atoms are 3.13 Å apart. Its largest moments, in μB, are 0.46 on C, 0.42 on C, 0.40 on C and 0.10 on Mg.", "energy_eV": {"HSE06": -893.94}, "of_which_Kumagai_Oba_correction_eV": 0.465}, {"method": "HSE06, with r²SCAN's change to the finer mesh in its energy", "charge": 1, "stable_for_fermi_levels_eV": [0.0, 0.32], "net_spin_μB": 3, "structure": "One C lies 0.58 Å from a 4-fold site of Si, with 3 C at 1.42 to 1.55 Å. One Mg lies on a 4-fold site of Si, with 4 C at 2.13 to 2.24 Å. Those two atoms are 3.08 Å apart. Its largest moments, in μB, are 0.72 on C, 0.45 on C, 0.44 on C, 0.42 on C and 0.11 on Mg.", "energy_eV": {"HSE06": -894.273}, "of_which_Kumagai_Oba_correction_eV": 0.089, "nearest_atoms": ["C 0.94 0.55 -1.09", "Mg -0.94 -0.55 1.09", "C 0.79 0.46 0.32", "C 1.89 -0.47 -1.78", "C 0.54 1.87 -1.78", "C -2.81 0.37 0.61", "C -1.09 -2.62 0.61", "C -1.09 -0.63 3.32", "C -1.29 -0.75 -1.91"], "next_state_found": {"method": "HSE06, with r²SCAN's change to the finer mesh in its energy", "higher_by_eV": {"HSE06": 0.02}, "net_spin_μB": 1, "structure": "One C lies 0.58 Å from a 4-fold site of Si, with 3 C at 1.42 to 1.55 Å. One Mg lies on a 4-fold site of Si, with 4 C at 2.13 to 2.23 Å. Those two atoms are 3.08 Å apart. Its largest moments, in μB, are -0.67 on C, 0.45 on C, 0.44 on C, 0.41 on C and 0.10 on Mg. With opposed moments it may be a broken-symmetry stand-in, in which case the true spin state and the gaps to other spins may differ."}}, {"method": "HSE06, with r²SCAN's change to the finer mesh in its energy", "charge": 0, "stable_for_fermi_levels_eV": [0.32, 0.7], "net_spin_μB": 2, "structure": "One C lies 0.57 Å from a 4-fold site of Si, with 3 C at 1.41 to 1.56 Å. One Mg lies on a 4-fold site of Si, with 4 C at 2.08 to 2.20 Å. Those two atoms are 3.16 Å apart. Its largest moments, in μB, are 0.72 on C, 0.50 on C and 0.11 on C.", "energy_eV": {"HSE06": -893.953}, "of_which_Kumagai_Oba_correction_eV": 0, "nearest_atoms": ["C 0.96 0.54 -1.13", "Mg -0.96 -0.54 1.13", "C 0.81 0.45 0.28", "C 1.92 -0.47 -1.83", "C 0.56 1.87 -1.83", "C -2.75 0.35 0.55", "C -1.04 -0.63 3.24", "C -1.06 -2.64 0.54", "C -1.28 -0.74 -1.97"], "next_state_found": {"method": "HSE06, with r²SCAN's change to the finer mesh in its energy", "higher_by_eV": {"HSE06": 0.01}, "net_spin_μB": 0, "structure": "One C lies 0.57 Å from a 4-fold site of Si, with 3 C at 1.41 to 1.56 Å. One Mg lies on a 4-fold site of Si, with 4 C at 2.08 to 2.20 Å. Those two atoms are 3.16 Å apart. Its largest moments, in μB, are 0.67 on C, -0.50 on C and -0.10 on C. With opposed moments it may be a broken-symmetry stand-in, in which case the true spin state and the gaps to other spins may differ."}}, {"method": "HSE06, with r²SCAN's change to the finer mesh in its energy", "charge": -1, "stable_for_fermi_levels_eV": [0.7, 1.52], "net_spin_μB": 1, "structure": "One Mg lies on a 4-fold site of Si, with 4 C at 2.07 to 2.26 Å. One C lies on a 4-fold site of Si, with 4 C at 1.57 to 1.67 Å. Those two atoms are 3.14 Å apart. Its largest moments, in μB, are 0.61 on C.", "energy_eV": {"HSE06": -893.248}, "of_which_Kumagai_Oba_correction_eV": 0.223, "nearest_atoms": ["Mg -0.78 1.36 -0.02", "C 0.78 -1.36 0.02", "C -0.55 -0.81 -0.60", "C 0.78 -2.93 -0.54", "C 2.13 -0.55 -0.54", "C 0.77 -1.34 1.69", "C 0.92 2.31 -0.68", "C -2.49 2.32 -0.68", "C -0.78 1.32 2.06"], "next_state_found": {"method": "HSE06, with r²SCAN's change to the finer mesh in its energy", "higher_by_eV": {"HSE06": 0.03}, "net_spin_μB": 1, "structure": "One Mg lies on a 4-fold site of Si, with 4 C at 2.07 to 2.26 Å. One C lies 0.57 Å from a 4-fold site of Si, with 3 C at 1.41 to 1.56 Å. Those two atoms are 3.19 Å apart. Its largest moments, in μB, are 0.70 on C."}}, {"method": "HSE06, with r²SCAN's change to the finer mesh in its energy", "charge": -2, "stable_for_fermi_levels_eV": [1.52, 3.14], "net_spin_μB": 0, "structure": "One C lies on a 4-fold site of Si, with 4 C at 1.59 to 1.69 Å. One Mg lies on a 4-fold site of Si, with 4 C at 2.09 to 2.13 Å. Those two atoms are 3.08 Å apart.", "energy_eV": {"HSE06": -891.725}, "of_which_Kumagai_Oba_correction_eV": 0.79, "nearest_atoms": ["C 0.76 -1.34 0.01", "Mg -0.76 1.34 -0.01", "C -0.57 -0.70 -0.58", "C 0.80 -2.89 -0.52", "C 2.13 -0.51 -0.53", "C 0.77 -1.30 1.70", "C 0.93 2.37 -0.66", "C -0.78 1.38 2.09", "C -2.47 2.36 -0.66"]}], "search": {"charges_tried": [-4, -3, -2, -1, 0, 1, 2, 3, 4], "r2SCAN_relaxations_in_the_small_cell": 538, "r2SCAN_relaxations_in_the_main_cell": 42, "HSE06_relaxations": 13}, "host_crystal": {"lattice": "relaxed in r²SCAN", "primitive_cell_Å": ["3.0775 0.0000 0.0000", "-1.5388 2.6652 0.0000", "0.0000 0.0000 10.0765"], "atoms_Å": ["Si 0.0000 0.0000 10.0762", "Si 0.0000 0.0000 5.0380", "Si 0.0000 1.7768 2.5194", "Si 1.5388 0.8884 7.5577", "C 0.0000 0.0000 1.8885", "C 0.0000 0.0000 6.9268", "C 0.0000 1.7768 4.4143", "C 1.5388 0.8884 9.4526"], "static_permittivity_in_r2SCAN_xx_yy_zz": [9.7, 9.7, 10.4], "supercells": {"small": {"atoms": 96, "nearest_image_Å": 10.7}, "main": {"atoms": 160, "nearest_image_Å": 12.3, "matrix": [[0, 4, 0], [2, -1, -1], [-5, -2, 0]], "k_point": [0.188, 0.145, 0.25]}, "large": {"atoms": 320, "nearest_image_Å": 15.9}}}, "notes_on_the_results": {"notes_with_values_in_HSE06_unless_they_name_another_method": ["C_Si–Mg_Si(+1) has another spin within 0.1 eV, so its spin is undecided.", "C_Si–Mg_Si(0) has another spin within 0.1 eV, so its spin is undecided."]}, "run_times": ["search of many r²SCAN relaxations, four at a time, in the small cell, 12 runs (96 atoms): 472 to 1,270 s each on 16 vCPUs (AMD EPYC).", "r²SCAN relaxation, in the main cell, 43 runs: 28 to 111 s each on 8 vCPUs (AMD EPYC, Intel Xeon).", "HSE06 band edges, in the primitive cell (8 atoms): 8 s on 32 vCPUs (AMD EPYC).", "r²SCAN band edges, in the primitive cell, 2 runs (8 atoms): 6 to 10 s each on 32 vCPUs (AMD EPYC).", "HSE06 relaxation, in the main cell, 14 runs: 5 to 11 s each on one H100.", "r²SCAN single point, in the main cell on 2×2×2 k-points, 27 runs: 27 to 163 s each on 16 vCPUs (AMD EPYC).", "r²SCAN single point, in the main cell, 10 runs: 22 to 78 s each on 8 vCPUs (AMD EPYC).", "r²SCAN relaxation, in the large cell: 31 s on 32 vCPUs (AMD EPYC).", "r²SCAN relaxation, in the large cell, 4 runs: 5 to 9 s each on one H100."]}